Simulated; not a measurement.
{"step": "cyclo[C(CH(CH3)2)CH2CH2C(CH3)CHCH]* → cyclo[C(CH(CH3)2)CHCH2C(CH3)CHCH]* + H*", "face": "Ru(0001)", "about": "Part of a network of reactions for the thermal atomic layer deposition of Ru on itself. The slab was cut from the crystal at rev-vdW-DF2's lattice (a = 2.711, c = 4.276 Å), and is 6.4 Å thick, with its lowest 50% of atoms held. In rev-vdW-DF2's tests of this slab with Cl, CO and an adatom, a finer k-mesh than the energies' moved an energy of adsorption by up to 0.01 eV (0.5%), a wider cell (where the site was the same) by 0.01 eV (0.6%), and more held layers by 0.07 eV (3.3%), where the percentages are of those energies' mean size.", "method": "Plane-wave PAW DFT in our DFT code. rev-vdW-DF2 made the structures and vibrations, from starts that learned potentials proposed, and r²SCAN+rVV10, optB88-vdW and RPBE are single points on those structures. optB88-vdW is close kin to rev-vdW-DF2, so their agreement shows little, and RPBE has no dispersion, so it binds large fragments too weakly. A star marks what is adsorbed. Each fragment is alone in its cell on a clean face, where a film that grows is crowded and rough. Energies are electronic, with no zero-point energy unless they say so. The slab is Ru100, with its lowest 50 atoms held, in a cell of 1.59 nm² by 25 Å, with a dipole correction. Its k-mesh is 2×2 shifted for structures and 3×3 shifted for energies, which are extrapolated from a Gaussian smearing of 0.2 eV. Each energy had a search for lower electronic states. rev-vdW-DF2's also tested for a magnet, and the other methods have spin only where it found one. Wavenumbers are with the slab held still, so by the reduced mass the stretch of a bond to one of its atoms is too low, by up to about half where that atom is much the lighter. Reactants and products are each at their lowest found, and apart, from runs that aren't among those timed here. Free molecules and solids were relaxed in rev-vdW-DF2 too, in cells and meshes of their own, and each method has one cutoff for them and the slab. Atoms count as bonded within 1.22 times the sum of their covalent radii plus 0.1 Å, and hollows of different stacking aren't told apart.", "search": "The learned potential PET-MAD began 18 scans and 40 guesses with the bonds half made, and refined the lowest, which it also tried at 24 other places. Another learned potential climbed from 32 copies of the lowest tops. DFT tried 3 of the lowest paths, and a lower one may exist. Moves between sites and conformers are taken to be faster than the step. One calculator jumped between all these structures, which is the likely cause of any warning on its trajectory's energy.", "known_errors": ["Against 15 barriers of small molecules on Ru, Rh, Ir and NiAl, derived from measurements (three are those of functionals that match molecular beams, one of them RPBE), the mean absolute error was 0.41 eV (46% of the mean size) in rev-vdW-DF2, 0.50 (55%) in r²SCAN+rVV10, 0.35 (39%) in optB88-vdW and 0.16 (18%) in RPBE. On average rev-vdW-DF2 put the 7 from the gas 0.56 eV (77%) too low, the 5 splittings on the surface 0.29 eV (31%) too low and the 3 recombinations 0.28 eV (22%) too high. In rev-vdW-DF2, 29 differences between them of over 0.2 eV (0.87 on average) were 58% off, and 86% had the right sign. So rev-vdW-DF2 missed our pass mark (0.2 eV and 25%, with differences under 50% off and 85% right in sign). RPBE met it. Trends between faces are barely tested. No measured case had a halogen, a precursor or a large ligand, or was on Mo or a silicide.", "A random 162 steps were searched again on PET-MAD alone, about three times as hard and from another seed. In rev-vdW-DF2 its top was over 0.1 eV lower (about 14% of a typical barrier) in 24, and that much higher in 11. Only 10 of the lower ones were converged saddles that lead to the products, and those were at most 0.5 eV lower.", "As a test of the program alone, VASP made r²SCAN+rVV10 single points on the same structures for 1099 steps of smaller fragments without spin. Its barriers differed from our DFT code's by a mean 0.004 eV (0.6% of their mean size), and by at most 0.03."], "outcome": "The top is a saddle that was converged on DFT's forces, with a negative curvature along its mode. DFT relaxations from its two sides gave the structures before and after it. Those could stop at 0.05 eV/Å, so either may be a shelf and no true minimum.", "top_above_the_reactants_eV": {"r²SCAN+rVV10": 0.39, "optB88-vdW": 0.4}, "top_above_the_free_molecule_eV": {"r²SCAN+rVV10": -2.58, "optB88-vdW": -1.93, "RPBE": 0.43, "signs": "differ, but only by RPBE's"}, "reaction_energy_eV": {"rev-vdW-DF2": -0.86, "r²SCAN+rVV10": -0.93, "optB88-vdW": -0.78, "RPBE": -0.68, "range": "0.25 eV, 31% of their mean size (0.15 eV without RPBE)", "signs": "agree"}, "rates": {"about": "By transition-state theory, at kT/h over the highest in free energy of the top and the two sides, with no tunnelling, diffusion or count of equivalent paths. Where two fragments meet, a constant is per site, and is to be multiplied by both coverages. The adsorbate's atoms vibrate harmonically on a rigid slab, with imaginary modes and those under 50 cm⁻¹ raised to that, which understates the entropy of what is loosely bound.", "°C": [200, 300, 400], "forward": {"rev-vdW-DF2_zero_point_change_to_the_top_eV": -0.1, "rev-vdW-DF2_prefactor_over_the_top_at_300_°C_per_s": "1.7e+13", "log10_rate_constant_per_s": {"rev-vdW-DF2": [10.4, 11.0, 11.4], "r²SCAN+rVV10": [10.1, 10.7, 11.1], "optB88-vdW": [10.0, 10.6, 11.1], "RPBE": [10.4, 11.0, 11.4], "range": [0.4, 0.4, 0.3], "range_without_RPBE": [0.4, 0.4, 0.3]}}, "backward": {"rev-vdW-DF2_zero_point_change_to_the_top_eV": 0.01, "rev-vdW-DF2_prefactor_over_the_top_at_300_°C_per_s": "3.0e+13", "log10_rate_constant_per_s": {"rev-vdW-DF2": [0.3, 2.7, 4.3], "r²SCAN+rVV10": [-0.7, 1.8, 3.6], "optB88-vdW": [0.7, 3.0, 4.6], "RPBE": [2.3, 4.3, 5.7], "range": [3.0, 2.5, 2.1], "range_without_RPBE": [1.4, 1.2, 1.0]}}, "from_the_gas": {"about": "Of an ideal gas that is trapped at every collision, and then either leaves or takes this step, on 15 sites a nm².", "collisions_per_site_and_s_at_10_Pa": [6900.0, 6300.0, 5800.0], "log10_chance_per_collision": {"rev-vdW-DF2": [0.0, 0.0, 0.0], "r²SCAN+rVV10": [0.0, 0.0, 0.0], "optB88-vdW": [0.0, 0.0, 0.0], "RPBE": [-8.8, -8.2, -7.8], "range": [8.8, 8.2, 7.8], "range_without_RPBE": [0.0, 0.0, 0.0]}}}, "in_rev-vdW-DF2": {"apart": {"cyclo[C(CH(CH3)2)CH2CH2C(CH3)CHCH]*": "C to 1 Ru (×3); C to 2 Ru; H to 1 Ru", "cyclo[C(CH(CH3)2)CHCH2C(CH3)CHCH]*": "C to 1 Ru (×4); H to 1 Ru", "H*": "H to 3 Ru"}, "along_the_path": {"before": {"eV_against_the_top_on_the_structures_mesh": -0.27, "parting_C21–H23_Å": 1.15, "bonded": "C to 1 Ru (×3); C to 2 Ru; H to 1 Ru"}, "top": {"eV_against_the_top_on_the_structures_mesh": 0.0, "parting_C21–H23_Å": 1.48, "bonded": "C to 1 Ru (×5); H to 1 Ru"}, "after": {"eV_against_the_top_on_the_structures_mesh": -0.7, "parting_C21–H23_Å": 2.52, "bonded": "C to 1 Ru (×4); C to 2 Ru; H to 3 Ru"}}, "at_the_top": {"bonds_to_the_slab_Å": {"C5–Ru(s)": [2.18], "C6–Ru(s)": [2.27], "C8–Ru(s)": [2.18], "C10–Ru(s)": [2.34], "C21–Ru(s)": [2.32], "H23–Ru(s)": [1.67]}, "own_bonds_Å": {"C1–C5": 1.51, "C5–C6": 1.44, "C6–C8": 1.46, "C8–C10": 1.43, "C10–C11": 1.53, "C11–C13": 1.54, "C11–C17": 1.52, "C10–C21": 1.5, "C5–C24": 1.52, "C21–C24": 1.53}, "bader_charges_e": {"C1": 0.01, "C5": -0.08, "C6": -0.17, "C8": -0.11, "C10": -0.09, "C11": 0.08, "C13": 0.02, "C17": 0.0, "C21": -0.11, "C24": 0.05}, "work_function_eV": {"clean": 5.29, "with_it": 4.3}, "d_band_centre_of_the_bonded_atoms_when_clean_eV": -1.46, "largest_move_of_a_slab_atom_Å": 0.14, "wavenumbers_cm-1": "903i 47 66 80 90 116 163 180 195 208 213 249 264 316 330 349 405 423 441 451 497 516 572 635 666 715 813 818 849 873 894 908 932 943 978 998 1022 1053 1077 1100 1120 1139 1154 1178 1221 1242 1251 1270 1308 1327 1348 1349 1355 1371 1375 1385 1404 1405 1428 1433 1445 1445 1868 2698 2819 2833 2860 2882 2882 2896 2933 2938 2949 2957 2998 3007 3017 3026", "structure_Å": "C1 0.00 0.00 2.84; H2 0.08 1.06 2.51; H3 -1.00 -0.37 2.56; H4 0.07 0.01 3.94; C5 1.10 -0.86 2.26; C6 0.82 -2.26 2.03; H7 -0.21 -2.60 2.23; C8 1.87 -3.27 2.16; H9 1.56 -4.23 2.58; C10 3.25 -2.91 2.28; C11 4.09 -3.88 3.12; H12 3.87 -4.90 2.75; C13 3.63 -3.79 4.59; H14 2.56 -4.03 4.70; H15 4.21 -4.49 5.21; H16 3.79 -2.78 4.99; C17 5.59 -3.66 3.06; H18 5.91 -2.71 3.51; H19 6.12 -4.48 3.57; H20 6.00 -3.66 2.02; C21 3.60 -1.45 2.36; H22 4.44 -1.34 3.06; H23 4.54 -0.65 1.53; C24 2.47 -0.53 2.82; H25 2.40 -0.61 3.93; H26 2.72 0.53 2.61; Ru(s) 1.12 -1.12 0.09; Ru(s) 2.59 -3.56 0.13; Ru(s) 3.89 -1.17 0.07"}}, "notes": ["Whatever has over nine atoms other than H is in a wider cell than the rest. Each energy is taken against its own cell's clean slab.", "No barrier was sought between the gas and its adsorbed state."], "run_times": ["a search for a fragment's poses with the learned potential PET-MAD (126 atoms): 431 s on 16 vCPUs (AMD EPYC).", "a search for a step's saddles with the learned potential PET-MAD (126 atoms): 1,309 s on 16 vCPUs (AMD EPYC).", "rev-vdW-DF2 search for a saddle and its ends in our DFT code, with the learned potential PET-MAD choosing the steps, 2 runs (126 atoms): 285 to 1,469 s each on 16 vCPUs (AMD EPYC).", "rev-vdW-DF2 relaxation of a slab in our DFT code (100 atoms): 82 s on 16 vCPUs (AMD EPYC).", "rev-vdW-DF2 single point on a slab in our DFT code, with a search for lower electronic states, 2 runs (100 atoms): 47 to 779 s each on 16 vCPUs (AMD EPYC).", "r²SCAN+rVV10 single point on a slab in our DFT code, with a search for lower electronic states, 2 runs (100 to 126 atoms): 266 to 321 s each on 16 vCPUs (AMD EPYC).", "optB88-vdW single point on a slab in our DFT code, with a search for lower electronic states, 2 runs (100 to 126 atoms): 78 to 119 s each on 16 vCPUs (AMD EPYC).", "RPBE single point on a slab in our DFT code, with a search for lower electronic states, 2 runs (100 to 126 atoms): 54 to 96 s each on 16 vCPUs (AMD EPYC).", "searches for saddles and their ends with a learned potential, and not DFT (126 atoms): 21 s on one shared H100.", "a run of our DFT code that needed more memory (126 atoms): 692 s on 16 vCPUs (AMD EPYC).", "rev-vdW-DF2 single point on a slab in our DFT code, with a search for lower electronic states (126 atoms): 439 s on 32 vCPUs (AMD EPYC).", "rev-vdW-DF2 force constants of an adsorbate by finite differences in our DFT code, 5 runs (126 atoms): 938 to 1,152 s each on 16 vCPUs (AMD EPYC)."]}